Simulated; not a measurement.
{"formula": "WB3", "space_group": "R-3m", "property": "orbital make-up of the electronic states", "method": {"name": "r²SCAN, with Löwdin's projections of the states", "program": "our DFT code", "known_error": "In our tests on 61 crystals, our DFT code and VASP agreed within 0.05 eV on a centre and 1 point on a share nine times in ten, but another choice of orbitals often changes a share by 10 to 60% of itself, and typically moves a centre by 0.1 eV, or by 0.3 for an early metal's d and 0.7 for a metal's p."}, "notes": ["Our DFT code projects the states on free atoms' orbitals, made orthogonal by Löwdin's method, and our own script averages over energy, so counts and shares are approximate.", "A shell's centre is the mean energy of the middle 80% of its filled states, over all its element's atoms, and its marks are the means around their 10% and 90% points. Its count includes its share of the bonds, so a formally empty shell has one too.", "Energies are from the Fermi level, and states are counted down to −17 eV. A shell may have gaps between its marks, so its centre is a mean and needn't be a level. Weight in a distant band can pull a mark far out, and the centre too.", "Densities of states are of both spins, and are converged to about 5%, except beside narrow peaks and in dips. Those at the Fermi level are averaged over about 0.1 eV, so beside a steep edge they take in its tail.", "The rest of the states lies in shells that aren't named, such as most elements' outer s, or in no orbital, as between the atoms. Most metals' empty p shells aren't projected on, so their neighbours' counts and shares take in part of that weight.", "These states are calculated without spin–orbit coupling, which would split W 5d."], "values": {"filled_shells": {"W 5d": {"electrons_per_atom": 4.7, "centre_eV": -4.67, "lower_mark_eV": -9.8, "upper_mark_eV": -1.7}, "B 2p": {"electrons_per_atom": 2.5, "centre_eV": -5.55, "lower_mark_eV": -10.6, "upper_mark_eV": -2.0}}, "states_at_the_fermi_level_per_eV_per_atom": 0.088, "mean_states_per_eV_per_atom_in_ranges_from_the_fermi_level": {"−1.5 to 0 eV": 0.11, "−0.3 to 0 eV": 0.075, "0 to 0.3 eV": 0.11, "0 to 1.5 eV": 0.23}, "shares_at_the_fermi_level_percent": {"W 5d": 52, "B 2p": 44, "the rest": 4}, "states_at_the_fermi_level_per_eV_per_atom_of_its_element": {"W 5d": 0.18, "B 2p": 0.052}}, "structure": {"cell": {"a": 5.197, "c": 9.378}, "sites": [["W", "6c", 0, 0, 0.166], ["B", "18f", 0.3351, 0, 0]], "relaxed_in": "r²SCAN", "starting_structure": "a calculated one from the Open Quantum Materials Database"}, "ground_state": {"method": "r²SCAN", "program": "our DFT code", "energy_above_hull_meV_per_atom": 0, "magnetic_order": "none"}, "notes_on_the_results": {"notes": ["Within 1.5 eV of the Fermi level the density of states, per eV and atom and averaged over about 0.1 eV, is highest (0.52) at +1.30 eV. Within 1.5 eV of the Fermi level it is lowest (0.071) at −0.10 eV."]}, "run_times": {"this_property": ["Our DFT code, r²SCAN single point with density of states (8 atoms, 9×9×9 k-mesh, 16×16×16 k-mesh for the density of states): 7 s on 16 vCPUs (AMD EPYC)."]}}